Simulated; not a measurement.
{"formula": "ScNb(PO4)2(SO4)", "space_group": "Cc", "property": "refractive index and optical absorption", "method": {"name": "r²SCAN by independent particles, moved to HSE06's gap, without excitons, local fields, phonons or spin–orbit coupling", "program": "dft", "known_error": "In our tests on 54 crystals with direct gaps over 1.2 eV, it missed the refractive index measured below the gap by 3% on average, while Abbe numbers were about a quarter too high, and absorption near the edge was often only half the measured."}, "notes": ["The onsets share the error of HSE06's gap. In our tests on 35 oxides of early transition metals to which it gave over 4 eV, HSE06's gap was always wider than the measured one, mostly an edge of absorption, by 1.0 eV on average.", "Coordinates of k are in the reciprocal axes of the conventional cell.", "The remaining notes are on the crystal's structure and ground state.", "In a wide-gap oxide of Ti, V, Nb, Ta, Mo or W, the gap in r²SCAN is typically 0 to 15% below the measured edge of absorption, by our tests."], "structure": {"cell": {"a": 15.197, "b": 8.767, "c": 9.081, "beta": 124.87}, "sites": [["Sc", "4a", -0.0062, 0.2487, -0.0106], ["Nb", "4a", 0.2137, 0.2601, 0.6395], ["P", "4a", 0.1073, 0.469, 0.8155], ["P", "4a", 0.4616, 0.3885, 0.8085], ["S", "4a", 0.2469, 0.0957, 0.3241], ["O", "4a", 0.053, 0.3593, 0.8646], ["O", "4a", 0.034, 0.4347, 0.1552], ["O", "4a", 0.0663, 0.1876, 0.4713], ["O", "4a", 0.1502, 0.1646, 0.1742], ["O", "4a", 0.1876, 0.4266, 0.4808], ["O", "4a", 0.1824, 0.3759, 0.7799], ["O", "4a", 0.2559, 0.1194, 0.4941], ["O", "4a", 0.2425, 0.0734, 0.7972], ["O", "4a", 0.3395, 0.1546, 0.3338], ["O", "4a", 0.3653, 0.305, 0.7942], ["O", "4a", 0.459, 0.4455, 0.3451], ["O", "4a", 0.4521, 0.3606, 0.6375]], "relaxed_in": "r²SCAN", "starting_structure": "a calculated one from the Materials Project"}, "values": {"refractive_index_at_long_wavelengths": 1.73, "electronic_permittivity": 2.98, "refractive_index_at_589_nm": 1.76, "refractive_index_at_589_nm_by_polarisation": {"at 7° from c": 1.75, "along b": 1.76, "nearly perpendicular to the bc plane": 1.78}, "birefringence_at_long_wavelengths": 0.026, "birefringence_at_589_nm": 0.032, "abbe_number": 25, "onset_of_direct_absorption_at_1_per_μm_eV": 4.39, "onset_above_band_gap_eV": 0.25, "onset_of_direct_absorption_at_10_per_μm_eV": 4.58, "direct_absorption_at_589_nm_per_μm": 0, "efficiency_of_an_ideal_solar_cell_0.5_μm_thick_by_direct_absorption_percent": 0.0}, "ground_state": {"method": "r²SCAN", "program": "dft", "energy_above_hull_meV_per_atom": 29, "magnetic_order": "none"}, "notes_on_the_results": {"notes": ["Every transition is moved up by 1.08 eV, which makes the least direct gap 4.15 eV, as in HSE06. That is also its band gap.", "The transition across r²SCAN's least direct gap, at the zone-boundary point k = (1, 0, 0), is weak: its Kane energy 2|p|²/m is 0.04 eV, as a mean over polarisations. The first transition at that point whose mean Kane energy is 1 eV or more lies 1.29 eV higher.", "Some polarisation reaches 1 per μm at 4.17 eV, and at 4.42 eV all of them do, a spread of 0.24 eV. The first polarisation lies at 9° from c and the last at 51° from c, 60° apart. In between, the strongest absorption falls back to 1.2 per μm, at 4.38 eV.", "Up to 11 eV, the mean ε₂, smoothed by 0.1 eV, has peaks of 3.0 at 5.2 eV and 2.6 at 7.3 eV."]}, "run_times": {"this_property": ["HSE06 single point with band energies (34 atoms, 16 k-points, bands at 4 k-points): 48 s on 16 vCPUs (AMD EPYC).", "r²SCAN single point with independent-particle optics (34 atoms, 45 k-points, 237 bands, k·p interpolation between the k-points): 63 s on 16 vCPUs (AMD EPYC).", "r²SCAN single point with independent-particle optics (34 atoms, 45 k-points, 1 k-point for the optics, 74 empty bands): 30 s on 16 vCPUs (AMD EPYC).", "Together these used 38 vCPU-minutes."]}}